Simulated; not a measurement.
{"formula": "Cu2InGaTe2Se2", "space_group": "C2", "property": "point defect", "of": {"defect": "Se vacancy"}, "method": {"name": "DD-RSH-CAM supercell at one k-point, with the atoms held where r²SCAN+rVV10 left them after a search in PBEsol, and corrected for its size", "program": "VASP 6.6.1, with our DFT code for the band gap and the permittivities, and pydefect 0.10.1 for the correction", "known_error": "Seven anion vacancies' levels were 0.2 eV from measured ones on average."}, "notes": ["Those differ slightly, which adds to the error of any difference between the runs, and can by itself fail a check.", "The remaining notes are on the crystal's structure and ground state.", "r²SCAN+rVV10 puts Cu's and Ag's filled d levels too high, so such a compound's gap is typically 0.6 to 1.1 eV too narrow, and can close.", "With spin–orbit coupling a gap in r²SCAN+rVV10 is usually too narrow, so it needn't be nearer the real one than the gap without."], "caution": "Some of these results are doubtful; see the notes after them.", "values": {"host_band_gap_eV": 1.29, "stable_charges": [0], "transition_levels": []}, "structure": {"cell": {"a": 8.336, "b": 11.744, "c": 5.893, "beta": 134.89}, "sites": [["Cu", "2a", 0, 0, 0], ["Cu", "2b", 0, 0.2748, 0.5], ["In", "2a", 0, 0.5055, 0], ["Ga", "2b", 0, 0.769, 0.5], ["Te", "4c", 0.2236, 0.1433, 0.9858], ["Se", "4c", 0.2354, 0.8826, 0.4725]], "relaxed_in": "r²SCAN+rVV10", "starting_structure": "a calculated one from the Materials Project"}, "ground_state": {"method": "r²SCAN+rVV10", "program": "our DFT code", "energy_above_hull_meV_per_atom": 34, "magnetic_order": "none"}, "notes_on_the_results": {"notes": ["Charges from +2 to −2 were calculated, in a supercell of 48 atoms whose images lie 11.0 Å apart. There, at one mean-value k-point, away from Γ, VASP relaxed 13 defect structures with PBEsol, and then, with r²SCAN+rVV10, the best at each charge that the defect held. A relaxation stops, often at its first step in the second functional, once it is predicted to gain under 4 meV more in the first or 8 meV in the second, and that gain is counted. One that runs out of steps may have up to 50 meV left. The size correction (after Kumagai and Oba) uses a static permittivity of 12.0 to 12.6 by axis, from our DFT code's perturbation theory with r²SCAN. That functional gives this crystal a direct gap of only 0.38 eV, so the permittivity is a rough one, from a coarse k-mesh that avoids the points of high symmetry.", "VASP then ran DD-RSH-CAM on three of the defect's structures and on the perfect cell, with the atoms held. Those are the states that were stable in r²SCAN or might become so, and the hybrid hasn't tested any other charge. The valence-band top is the perfect cell's highest level, moved by r²SCAN's step from its k-point to the true top, and the gap of 1.3 eV is DD-RSH-CAM's by our DFT code. These values leave out spin–orbit coupling, which narrows the ground state's gap by 0.11 eV. DD-RSH-CAM's share of exact exchange falls from 100% at short range to 9% at long range, which is the inverse of the crystal's electronic permittivity, and is half way between at 0.4 Å. In our tests DD-RSH-CAM gives Cu₂O its measured gap, but makes those of CuCl, CuBr and CuI 0.5 to 0.8 eV too wide.", "The defect is neutral at every Fermi level, with no level found in the gap. No positive state was found to be stable in the gap. No negative state was found to be stable in the gap (though the crossing (0/−1) lies only 0.25 eV inside the conduction band).", "Counting from the valence-band top, the study from r²SCAN+rVV10's energies, in HSE06's gap of 1.0 eV, has no level in the gap.", "At a charge of 0, its 2 nearest Cu (at first 2.41 to 2.45 Å away) move about 0.7 Å outwards, its nearest Ga (at first 2.47 Å away) moves about 0.3 Å inwards, and its nearest In (at first 2.63 Å away) moves about 0.65 Å inwards."]}, "run_times": {"this_property": ["Our DFT code, r²SCAN DFPT permittivity and Born charges with their ground state (8 atoms, 200 k-points, further k-points of its own for the field's response): 14 s on one H100 GPU.", "Our DFT code, RPA@r²SCAN dielectric matrix at one q-point with its ground state (8 atoms, 4 k-points, 853 empty bands, 150 eV screening cutoff): 33 s on 16 vCPUs (AMD EPYC).", "Our DFT code, DD-RSH-CAM single point (8 atoms, 75 k-points): 2.2 min on 16 vCPUs (AMD EPYC).", "Our DFT code, DD-RSH-CAM's screened stand-in single point with band energies (8 atoms, 75 k-points, bands at 2 k-points): 2.6 min on 16 vCPUs (AMD EPYC).", "Our DFT code, r²SCAN single point, 2 runs (8 atoms): 21 s (48 k-points) and 23 s (200 k-points) on 4 vCPUs.", "Our DFT code, r²SCAN single point with band energies (8 atoms, 128 k-points, bands at 180 k-points): 18 s on 16 vCPUs (AMD EPYC).", "Our DFT code, r²SCAN single point with band energies, 2 runs (8 atoms): 15 s (128 k-points, bands at 5 k-points) and 19 s (112 k-points, bands at 4 k-points) on 4 vCPUs.", "Our DFT code, HSE06 single point with band energies (8 atoms, 75 k-points, bands at 2 k-points): 2.3 min on 16 vCPUs (AMD EPYC).", "Our DFT code, HSE06 single point (8 atoms, 75 k-points): 77 s on 16 vCPUs (AMD EPYC).", "Our DFT code, r²SCAN DFPT permittivity and Born charges with their ground state (8 atoms, 45 k-points): 8.3 min on 4 vCPUs (Intel Xeon 6975P-C).", "Our DFT code, r²SCAN DFPT Γ-point phonons with their ground state (8 atoms, 45 k-points): 45 min on 4 vCPUs (Intel Xeon 6975P-C).", "pydefect, finite-size charge corrections, 13 runs: 1 to 3 s each on 4 vCPUs, summing to 28 s.", "Its runs, timed or not, include those on the perfect crystal, and the semilocal search for the defect's structures."]}}